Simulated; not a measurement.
{"material": "amorphous Al₀.₇Ta₀.₃O₁.₈ on GaN", "family": "amorphous insulators on GaN and silicon carbide", "design": {"channel": "GaN", "host": "Al", "guest": "Ta", "share": 0.3, "nitrogen": 0}, "what": "one periodic stack of amorphous Al₀.₇Ta₀.₃O₁.₈ and GaN(0001), with two interfaces", "formula": "Al28Ga120Ta12H18N120O81", "method": "Quenched from the melt with the learned potential PET-MAD, and partly relaxed in r²SCAN with the channel's inner planes held. The barriers use this stack's line-up, HSE06 edges for the channel, and dielectric-dependent PBE0 edges for the vibrating glass. The channel is two mirrored halves, whose backs are capped with hydrogen and face each other across a gap.", "check_against_measurements": {"summary": "Barriers for holes were compared with 18 photoemission values from three groups, mostly of simple oxides on GaN. A change of insulator within one group's values was 0.63 eV off, against 1.03 eV for predicting no change, but among the metal oxides alone it was hardly better than predicting no change. Barriers for electrons failed the same check (1.6 eV off, no better than no change), and oxynitrides, the interface's own dipole and the other properties are unchecked.", "properties": {"barrier for holes": {"bar": "missed, with an error in a change of 0.63 eV, where 0.5 was allowed and predicting no change gives 1.03", "least_change_taken_as_resolved": "0.65 eV"}}, "failed": {"barrier for electrons": "an error in a change of 1.63 eV, against a bar of 0.50 and 1.60 for predicting no change"}}, "known_limit": "Against 12 measured cases on GaN and SiC, ten of this method's conduction edges were within about 0.8 eV, as often high as low. MgO's was about 3 eV too low, and that of an oxide of Al and Ti 1.5 eV too high. So a change in the barrier for electrons between insulators was no better than predicting none.", "caveats": ["By our own rule, a cell is partly crystallised if its cations' strongest Bragg peak is over half a perfect crystal's. Glassy ones have 0.15 to 0.4 of it, and some lie between.", "The hybrid's gaps of these glasses can miss those of real films by about 2 eV either way. Silica's is 9.9 eV against a measured 8.9 (Afanas'ev and Stesmans, 2000), and MgO's barriers on GaN are 2.3 eV for holes and 0.1 for electrons, against a measured 1.2 and 2.8 (Supardan and colleagues, 2019)."], "against_photoemission": "This very pair wasn't compared. In the check's Al₂O₃ on GaN, the insulator's conduction edge over the channel's valence edge is 0.13 eV above the median of 3 series of measurements (whose values span 0.8 eV), and the barrier for holes is within 0.1 eV of the median of 2 series of measurements (whose values span 0.8 eV). This design may miss by another amount.", "quench_ps": 13.8, "partly_crystallised": false, "strongest_bragg_peak_of_the_cations": 0.244, "barriers_ev": {"electrons": 2.491, "holes": 0.998}, "r2scan_gap_at_one_k_point_ev": 1.733, "largest_force_left_ev_angstrom": 0.109, "structure_from_learned_potential": {"lattice_angstrom": [[9.567, 5.524, 0.0], [-9.567, 5.524, 0.0], [0.0, 0.0, 46.321]], "sites_fractional": [["Ga", 0.999, 0.4989, 0.6038], ["Ga", 0.1676, 0.8313, 0.6046], ["Ga", 0.0033, 0.0003, 0.6051], ["Ga", 0.1743, 0.3301, 0.6075], ["Ga", 0.3249, 0.6615, 0.6035], ["Ga", 0.3413, 0.1655, 0.605], ["Ga", 0.5014, 0.5074, 0.606], ["Ga", 0.6678, 0.8327, 0.6033], ["Ga", 0.5067, 0.9973, 0.6054], ["Ga", 0.6671, 0.3342, 0.6089], ["Ga", 0.8284, 0.6604, 0.6049], ["Ga", 0.8403, 0.1684, 0.6081], ["N", 0.1616, 0.6654, 0.5896], ["N", 0.338, 0.9973, 0.592], ["N", 0.1721, 0.1638, 0.5922], ["N", 0.33, 0.4967, 0.5909], ["N", 0.4972, 0.828, 0.5918], ["N", 0.5032, 0.338, 0.5933], ["N", 0.6665, 0.6683, 0.5904], ["N", 0.8383, 0.0035, 0.5917], ["N", 0.6731, 0.1687, 0.5935], ["N", 0.8302, 0.4937, 0.5914], ["N", 0.9986, 0.8314, 0.5928], ["N", 0.0064, 0.3323, 0.5934], ["Ga", 0.1656, 0.6663, 0.5485], ["Ga", 0.334, 0.9995, 0.5496], ["Ga", 0.1675, 0.1669, 0.5498], ["Ga", 0.3327, 0.4989, 0.5494], ["Ga", 0.4993, 0.8326, 0.5493], ["Ga", 0.5013, 0.3348, 0.5504], ["Ga", 0.6662, 0.6665, 0.549], ["Ga", 0.8345, 0.0015, 0.5496], ["Ga", 0.6685, 0.168, 0.5506], ["Ga", 0.8322, 0.4985, 0.5496], ["Ga", 0.9994, 0.8328, 0.5499], ["Ga", 0.0011, 0.3327, 0.5504], ["N", 0.0, 0.5, 0.5358], ["N", 0.1667, 0.8333, 0.5358], ["N", 0.0, 0.0, 0.5358], ["N", 0.1667, 0.3333, 0.5358], ["N", 0.3333, 0.6667, 0.5358], ["N", 0.3333, 0.1667, 0.5358], ["N", 0.5, 0.5, 0.5358], ["N", 0.6667, 0.8333, 0.5358], ["N", 0.5, 0.0, 0.5358], ["N", 0.6667, 0.3333, 0.5358], ["N", 0.8333, 0.6667, 0.5358], ["N", 0.8333, 0.1667, 0.5358], ["Ga", 0.0, 0.5, 0.4936], ["Ga", 0.1667, 0.8333, 0.4936], ["Ga", 0.0, 0.0, 0.4936], ["Ga", 0.1667, 0.3333, 0.4936], ["Ga", 0.3333, 0.6667, 0.4936], ["Ga", 0.3333, 0.1667, 0.4936], ["Ga", 0.5, 0.5, 0.4936], ["Ga", 0.6667, 0.8333, 0.4936], ["Ga", 0.5, 0.0, 0.4936], ["Ga", 0.6667, 0.3333, 0.4936], ["Ga", 0.8333, 0.6667, 0.4936], ["Ga", 0.8333, 0.1667, 0.4936], ["N", 0.1667, 0.6667, 0.4798], ["N", 0.3333, 1.0, 0.4798], ["N", 0.1667, 0.1667, 0.4798], ["N", 0.3333, 0.5, 0.4798], ["N", 0.5, 0.8333, 0.4798], ["N", 0.5, 0.3333, 0.4798], ["N", 0.6667, 0.6667, 0.4798], ["N", 0.8333, 1.0, 0.4798], ["N", 0.6667, 0.1667, 0.4798], ["N", 0.8333, 0.5, 0.4798], ["N", 0.0, 0.8333, 0.4798], ["N", 1.0, 0.3333, 0.4798], ["Ga", 0.1667, 0.6667, 0.4375], ["Ga", 0.3333, 1.0, 0.4375], ["Ga", 0.1667, 0.1667, 0.4375], ["Ga", 0.3333, 0.5, 0.4375], ["Ga", 0.5, 0.8333, 0.4375], ["Ga", 0.5, 0.3333, 0.4375], ["Ga", 0.6667, 0.6667, 0.4375], ["Ga", 0.8333, 1.0, 0.4375], ["Ga", 0.6667, 0.1667, 0.4375], ["Ga", 0.8333, 0.5, 0.4375], ["Ga", 0.0, 0.8333, 0.4375], ["Ga", 1.0, 0.3333, 0.4375], ["N", 0.0, 0.5, 0.4237], ["N", 0.1667, 0.8333, 0.4237], ["N", 0.0, 0.0, 0.4237], ["N", 0.1667, 0.3333, 0.4237], ["N", 0.3333, 0.6667, 0.4237], ["N", 0.3333, 0.1667, 0.4237], ["N", 0.5, 0.5, 0.4237], ["N", 0.6667, 0.8333, 0.4237], ["N", 0.5, 0.0, 0.4237], ["N", 0.6667, 0.3333, 0.4237], ["N", 0.8333, 0.6667, 0.4237], ["N", 0.8333, 0.1667, 0.4237], ["Ga", 0.0, 0.5, 0.3814], ["Ga", 0.1667, 0.8333, 0.3814], ["Ga", 0.0, 0.0, 0.3814], ["Ga", 0.1667, 0.3333, 0.3814], ["Ga", 0.3333, 0.6667, 0.3814], ["Ga", 0.3333, 0.1667, 0.3814], ["Ga", 0.5, 0.5, 0.3814], ["Ga", 0.6667, 0.8333, 0.3814], ["Ga", 0.5, 0.0, 0.3814], ["Ga", 0.6667, 0.3333, 0.3814], ["Ga", 0.8333, 0.6667, 0.3814], ["Ga", 0.8333, 0.1667, 0.3814], ["N", 0.1667, 0.6667, 0.3676], ["N", 0.3333, 1.0, 0.3676], ["N", 0.1667, 0.1667, 0.3676], ["N", 0.3333, 0.5, 0.3676], ["N", 0.5, 0.8333, 0.3676], ["N", 0.5, 0.3333, 0.3676], ["N", 0.6667, 0.6667, 0.3676], ["N", 0.8333, 1.0, 0.3676], ["N", 0.6667, 0.1667, 0.3676], ["N", 0.8333, 0.5, 0.3676], ["N", 0.0, 0.8333, 0.3676], ["N", 1.0, 0.3333, 0.3676], ["H", 0.3333, 1.0, 0.3456], ["H", 0.1667, 0.1667, 0.3456], ["H", 0.3333, 0.5, 0.3456], ["H", 0.5, 0.8333, 0.3456], ["H", 0.6667, 0.6667, 0.3456], ["H", 0.6667, 0.1667, 0.3456], ["H", 0.8333, 0.5, 0.3456], ["H", 0.0, 0.8333, 0.3456], ["H", 1.0, 0.3333, 0.3456], ["Ga", 0.9969, 0.4956, 0.0], ["Ga", 0.1614, 0.8289, 0.0029], ["Ga", 0.9962, 0.0003, 0.9996], ["Ga", 0.1614, 0.3364, 0.9984], ["Ga", 0.3366, 0.669, 0.9991], ["Ga", 0.3309, 0.1714, 0.003], ["Ga", 0.4992, 0.4977, 0.9969], ["Ga", 0.6674, 0.8326, 0.0003], ["Ga", 0.5034, 0.0004, 0.002], ["Ga", 0.6692, 0.3358, 0.9988], ["Ga", 0.835, 0.6635, 0.002], ["Ga", 0.8323, 0.1646, 0.0002], ["N", 0.1661, 0.6634, 0.0133], ["N", 0.3327, 0.0015, 0.0139], ["N", 0.1633, 0.1696, 0.0136], ["N", 0.3319, 0.4988, 0.0123], ["N", 0.5012, 0.8339, 0.0147], ["N", 0.5016, 0.3332, 0.0134], ["N", 0.6654, 0.6634, 0.0129], ["N", 0.8321, 0.9987, 0.0147], ["N", 0.6672, 0.1689, 0.0135], ["N", 0.8328, 0.4962, 0.0155], ["N", 0.9989, 0.8365, 0.0145], ["N", 0.9981, 0.3314, 0.0145], ["Ga", 0.1667, 0.6651, 0.0559], ["Ga", 0.3338, 0.0006, 0.0564], ["Ga", 0.1653, 0.1673, 0.056], ["Ga", 0.3333, 0.4995, 0.0549], ["Ga", 0.5003, 0.8331, 0.0564], ["Ga", 0.5016, 0.3345, 0.0558], ["Ga", 0.666, 0.6658, 0.0555], ["Ga", 0.8332, 0.9999, 0.0561], ["Ga", 0.6677, 0.168, 0.0559], ["Ga", 0.8334, 0.4989, 0.0566], ["Ga", 0.9995, 0.8343, 0.0565], ["Ga", 0.0001, 0.3331, 0.056], ["N", 0.0, 0.5, 0.0699], ["N", 0.1667, 0.8333, 0.0699], ["N", 0.0, 0.0, 0.0699], ["N", 0.1667, 0.3333, 0.0699], ["N", 0.3333, 0.6667, 0.0699], ["N", 0.3333, 0.1667, 0.0699], ["N", 0.5, 0.5, 0.0699], ["N", 0.6667, 0.8333, 0.0699], ["N", 0.5, 0.0, 0.0699], ["N", 0.6667, 0.3333, 0.0699], ["N", 0.8333, 0.6667, 0.0699], ["N", 0.8333, 0.1667, 0.0699], ["Ga", 0.0, 0.5, 0.1121], ["Ga", 0.1667, 0.8333, 0.1121], ["Ga", 0.0, 0.0, 0.1121], ["Ga", 0.1667, 0.3333, 0.1121], ["Ga", 0.3333, 0.6667, 0.1121], ["Ga", 0.3333, 0.1667, 0.1121], ["Ga", 0.5, 0.5, 0.1121], ["Ga", 0.6667, 0.8333, 0.1121], ["Ga", 0.5, 0.0, 0.1121], ["Ga", 0.6667, 0.3333, 0.1121], ["Ga", 0.8333, 0.6667, 0.1121], ["Ga", 0.8333, 0.1667, 0.1121], ["N", 0.1667, 0.6667, 0.126], ["N", 0.3333, 1.0, 0.126], ["N", 0.1667, 0.1667, 0.126], ["N", 0.3333, 0.5, 0.126], ["N", 0.5, 0.8333, 0.126], ["N", 0.5, 0.3333, 0.126], ["N", 0.6667, 0.6667, 0.126], ["N", 0.8333, 1.0, 0.126], ["N", 0.6667, 0.1667, 0.126], ["N", 0.8333, 0.5, 0.126], ["N", 0.0, 0.8333, 0.126], ["N", 1.0, 0.3333, 0.126], ["Ga", 0.1667, 0.6667, 0.1682], ["Ga", 0.3333, 1.0, 0.1682], ["Ga", 0.1667, 0.1667, 0.1682], ["Ga", 0.3333, 0.5, 0.1682], ["Ga", 0.5, 0.8333, 0.1682], ["Ga", 0.5, 0.3333, 0.1682], ["Ga", 0.6667, 0.6667, 0.1682], ["Ga", 0.8333, 1.0, 0.1682], ["Ga", 0.6667, 0.1667, 0.1682], ["Ga", 0.8333, 0.5, 0.1682], ["Ga", 0.0, 0.8333, 0.1682], ["Ga", 1.0, 0.3333, 0.1682], ["N", 0.0, 0.5, 0.182], ["N", 0.1667, 0.8333, 0.182], ["N", 0.0, 0.0, 0.182], ["N", 0.1667, 0.3333, 0.182], ["N", 0.3333, 0.6667, 0.182], ["N", 0.3333, 0.1667, 0.182], ["N", 0.5, 0.5, 0.182], ["N", 0.6667, 0.8333, 0.182], ["N", 0.5, 0.0, 0.182], ["N", 0.6667, 0.3333, 0.182], ["N", 0.8333, 0.6667, 0.182], ["N", 0.8333, 0.1667, 0.182], ["Ga", 0.0, 0.5, 0.2243], ["Ga", 0.1667, 0.8333, 0.2243], ["Ga", 0.0, 0.0, 0.2243], ["Ga", 0.1667, 0.3333, 0.2243], ["Ga", 0.3333, 0.6667, 0.2243], ["Ga", 0.3333, 0.1667, 0.2243], ["Ga", 0.5, 0.5, 0.2243], ["Ga", 0.6667, 0.8333, 0.2243], ["Ga", 0.5, 0.0, 0.2243], ["Ga", 0.6667, 0.3333, 0.2243], ["Ga", 0.8333, 0.6667, 0.2243], ["Ga", 0.8333, 0.1667, 0.2243], ["N", 0.1667, 0.6667, 0.2381], ["N", 0.3333, 1.0, 0.2381], ["N", 0.1667, 0.1667, 0.2381], ["N", 0.3333, 0.5, 0.2381], ["N", 0.5, 0.8333, 0.2381], ["N", 0.5, 0.3333, 0.2381], ["N", 0.6667, 0.6667, 0.2381], ["N", 0.8333, 1.0, 0.2381], ["N", 0.6667, 0.1667, 0.2381], ["N", 0.8333, 0.5, 0.2381], ["N", 0.0, 0.8333, 0.2381], ["N", 1.0, 0.3333, 0.2381], ["H", 0.3333, 1.0, 0.2601], ["H", 0.1667, 0.1667, 0.2601], ["H", 0.3333, 0.5, 0.2601], ["H", 0.5, 0.8333, 0.2601], ["H", 0.6667, 0.6667, 0.2601], ["H", 0.6667, 0.1667, 0.2601], ["H", 0.8333, 0.5, 0.2601], ["H", 0.0, 0.8333, 0.2601], ["H", 1.0, 0.3333, 0.2601], ["O", 0.837, 0.3442, 0.6924], ["Ta", 0.8391, 0.9785, 0.6679], ["O", 0.3487, 0.0345, 0.8505], ["O", 0.9818, 0.5114, 0.8508], ["O", 0.3043, 0.4103, 0.7883], ["O", 0.7896, 0.091, 0.8047], ["O", 0.8423, 0.2353, 0.8605], ["O", 0.6269, 0.2912, 0.6482], ["O", 0.1302, 0.4731, 0.6818], ["O", 0.1833, 0.7436, 0.7065], ["O", 0.0502, 0.3305, 0.8205], ["O", 0.6812, 0.9278, 0.8511], ["O", 0.3273, 0.4807, 0.8466], ["Al", 0.0031, 0.0415, 0.8915], ["O", 0.3914, 0.0234, 0.7437], ["Ta", 0.2641, 0.3463, 0.8755], ["O", 0.3362, 0.1504, 0.7935], ["O", 0.8839, 0.181, 0.6494], ["Al", 0.1271, 0.8344, 0.8972], ["O", 0.8422, 0.3678, 0.7905], ["O", 0.1635, 0.17, 0.9084], ["Ta", 0.5092, 0.7857, 0.9308], ["O", 0.917, 0.1406, 0.9128], ["O", 0.2948, 0.9631, 0.9097], ["Al", 0.7226, 0.1828, 0.7823], ["Al", 0.7796, 0.019, 0.7269], ["Al", 0.9548, 0.3473, 0.6683], ["O", 0.8263, 0.8184, 0.6844], ["O", 0.7651, 0.6043, 0.6407], ["O", 0.9965, 0.0243, 0.9595], ["O", 0.2052, 0.0867, 0.6955], ["Al", 0.539, 0.5028, 0.9237], ["Al", 0.192, 0.0318, 0.8462], ["O", 0.5736, 0.0608, 0.8785], ["Al", 0.8369, 0.7198, 0.8989], ["O", 0.1299, 0.3134, 0.9577], ["O", 0.9024, 0.3901, 0.9124], ["Ta", 0.7422, 0.0548, 0.8805], ["O", 0.6809, 0.972, 0.6935], ["Al", 0.1978, 0.154, 0.6612], ["O", 0.7259, 0.6041, 0.7815], ["Al", 0.573, 0.151, 0.7321], ["O", 0.4481, 0.3427, 0.7432], ["Al", 0.234, 0.4695, 0.8153], ["O", 0.4293, 0.7166, 0.6836], ["O", 0.4371, 0.8407, 0.8351], ["Ta", 0.3941, 0.9076, 0.8663], ["Al", 0.1519, 0.1738, 0.9452], ["O", 0.2959, 0.1511, 0.9608], ["Al", 0.4454, 0.0921, 0.7805], ["O", 0.1226, 0.3864, 0.8879], ["Al", 0.8307, 0.5219, 0.7775], ["O", 0.4695, 0.5525, 0.6423], ["O", 0.1848, 0.8477, 0.9628], ["Al", 0.6991, 0.365, 0.6831], ["O", 0.5478, 0.6611, 0.9141], ["O", 0.9501, 0.6505, 0.6859], ["O", 0.95, 0.6129, 0.8058], ["O", 0.8, 0.898, 0.7485], ["Al", 0.5085, 0.8959, 0.6765], ["O", 0.3727, 0.4365, 0.6974], ["O", 0.4916, 0.0115, 0.9613], ["O", 0.4004, 0.9677, 0.689], ["Ta", 0.6748, 0.729, 0.767], ["Al", 0.9174, 0.1692, 0.8319], ["O", 0.5516, 0.04, 0.7975], ["Al", 0.0149, 0.7033, 0.7221], ["O", 0.8579, 0.6941, 0.8616], ["O", 0.7015, 0.3682, 0.9591], ["O", 0.3389, 0.1405, 0.6456], ["O", 0.2093, 0.315, 0.6476], ["O", 0.0849, 0.9451, 0.8782], ["Al", 0.0714, 0.0385, 0.7219], ["O", 0.0896, 0.8877, 0.8235], ["O", 0.5973, 0.7908, 0.7941], ["Ta", 0.8515, 0.5101, 0.9387], ["O", 0.4914, 0.468, 0.9592], ["Al", 0.8257, 0.9959, 0.9403], ["O", 0.8885, 0.6489, 0.9656], ["O", 0.7097, 0.1114, 0.744], ["O", 0.669, 0.9637, 0.9178], ["O", 0.9067, 0.5798, 0.7448], ["Ta", 0.0081, 0.7113, 0.8406], ["Al", 0.2666, 0.9412, 0.7141], ["Ta", 0.1213, 0.6521, 0.6679], ["O", 0.3787, 0.7005, 0.9608], ["O", 0.8385, 0.1561, 0.961], ["O", 0.2151, 0.1986, 0.8495], ["Al", 0.9729, 0.394, 0.8773], ["O", 0.9405, 0.075, 0.7065], ["Al", 0.7963, 0.6525, 0.6756], ["O", 0.0873, 0.8859, 0.7291], ["Ta", 0.3305, 0.0037, 0.948], ["O", 0.5556, 0.218, 0.6991], ["O", 0.1336, 0.1522, 0.7514], ["Ta", 0.3344, 0.5309, 0.6692], ["Ta", 0.3036, 0.2664, 0.7692], ["O", 0.6676, 0.5035, 0.6958], ["O", 0.1762, 0.5804, 0.8047], ["O", 0.0197, 0.0279, 0.6469], ["Al", 0.5203, 0.4772, 0.7175], ["O", 0.9845, 0.4609, 0.9606], ["O", 0.4001, 0.8025, 0.902], ["Al", 0.0005, 0.4688, 0.813], ["O", 0.6816, 0.8532, 0.9612], ["O", 0.1748, 0.7679, 0.8673], ["Al", 0.4778, 0.1239, 0.6642], ["O", 0.862, 0.8858, 0.9098], ["O", 0.5222, 0.0025, 0.6452], ["Al", 0.6054, 0.9281, 0.8159], ["O", 0.5592, 0.6293, 0.7371], ["O", 0.9367, 0.0718, 0.8596], ["O", 0.419, 0.3904, 0.8985], ["O", 0.696, 0.8806, 0.642], ["O", 0.9803, 0.6978, 0.9128], ["O", 0.6023, 0.2399, 0.7655], ["O", 0.7181, 0.5524, 0.9154], ["Al", 0.9651, 0.3005, 0.9391], ["O", 0.9756, 0.4898, 0.6442], ["O", 0.1538, 0.7997, 0.6442], ["O", 0.2603, 0.6333, 0.6413]]}, "structure_after_r2scan": {"lattice_angstrom": [[9.567, 5.524, 0.0], [-9.567, 5.524, 0.0], [0.0, 0.0, 46.321]], "sites_fractional": [["Ga", 0.9985, 0.4989, 0.6036], ["Ga", 0.1677, 0.8312, 0.6049], ["Ga", 0.0022, 0.0007, 0.605], ["Ga", 0.1746, 0.3326, 0.6062], ["Ga", 0.3256, 0.6623, 0.6034], ["Ga", 0.3401, 0.1649, 0.605], ["Ga", 0.5016, 0.5078, 0.6059], ["Ga", 0.6672, 0.8334, 0.6041], ["Ga", 0.5064, 0.9983, 0.6055], ["Ga", 0.6656, 0.334, 0.6094], ["Ga", 0.8279, 0.6593, 0.6051], ["Ga", 0.8402, 0.1685, 0.6083], ["N", 0.1615, 0.6655, 0.5897], ["N", 0.3375, 0.9973, 0.5919], ["N", 0.1714, 0.1641, 0.5919], ["N", 0.3316, 0.4989, 0.5905], ["N", 0.4976, 0.8292, 0.5918], ["N", 0.5024, 0.3377, 0.5933], ["N", 0.6673, 0.6696, 0.5907], ["N", 0.8371, 0.0033, 0.5918], ["N", 0.6729, 0.1691, 0.5935], ["N", 0.8295, 0.4929, 0.5913], ["N", 0.9986, 0.8313, 0.593], ["N", 0.0057, 0.3326, 0.593], ["Ga", 0.1658, 0.6665, 0.5486], ["Ga", 0.334, 0.9995, 0.5497], ["Ga", 0.1675, 0.1668, 0.5497], ["Ga", 0.333, 0.4994, 0.5492], ["Ga", 0.4996, 0.8329, 0.5495], ["Ga", 0.5014, 0.3348, 0.5505], ["Ga", 0.6664, 0.6669, 0.5493], ["Ga", 0.8341, 0.0014, 0.5497], ["Ga", 0.6686, 0.1682, 0.5508], ["Ga", 0.8319, 0.4982, 0.5497], ["Ga", 0.9994, 0.8327, 0.5501], ["Ga", 0.0008, 0.3327, 0.5503], ["N", 0.0, 0.5, 0.5358], ["N", 0.1667, 0.8333, 0.5358], ["N", 0.0, 0.0, 0.5358], ["N", 0.1667, 0.3333, 0.5358], ["N", 0.3333, 0.6667, 0.5358], ["N", 0.3333, 0.1667, 0.5358], ["N", 0.5, 0.5, 0.5358], ["N", 0.6667, 0.8333, 0.5358], ["N", 0.5, 0.0, 0.5358], ["N", 0.6667, 0.3333, 0.5358], ["N", 0.8333, 0.6667, 0.5358], ["N", 0.8333, 0.1667, 0.5358], ["Ga", 0.0, 0.5, 0.4936], ["Ga", 0.1667, 0.8333, 0.4936], ["Ga", 0.0, 0.0, 0.4936], ["Ga", 0.1667, 0.3333, 0.4936], ["Ga", 0.3333, 0.6667, 0.4936], ["Ga", 0.3333, 0.1667, 0.4936], ["Ga", 0.5, 0.5, 0.4936], ["Ga", 0.6667, 0.8333, 0.4936], ["Ga", 0.5, 0.0, 0.4936], ["Ga", 0.6667, 0.3333, 0.4936], ["Ga", 0.8333, 0.6667, 0.4936], ["Ga", 0.8333, 0.1667, 0.4936], ["N", 0.1667, 0.6667, 0.4798], ["N", 0.3333, 1.0, 0.4798], ["N", 0.1667, 0.1667, 0.4798], ["N", 0.3333, 0.5, 0.4798], ["N", 0.5, 0.8333, 0.4798], ["N", 0.5, 0.3333, 0.4798], ["N", 0.6667, 0.6667, 0.4798], ["N", 0.8333, 1.0, 0.4798], ["N", 0.6667, 0.1667, 0.4798], ["N", 0.8333, 0.5, 0.4798], ["N", 0.0, 0.8333, 0.4798], ["N", 1.0, 0.3333, 0.4798], ["Ga", 0.1667, 0.6667, 0.4375], ["Ga", 0.3333, 1.0, 0.4375], ["Ga", 0.1667, 0.1667, 0.4375], ["Ga", 0.3333, 0.5, 0.4375], ["Ga", 0.5, 0.8333, 0.4375], ["Ga", 0.5, 0.3333, 0.4375], ["Ga", 0.6667, 0.6667, 0.4375], ["Ga", 0.8333, 1.0, 0.4375], ["Ga", 0.6667, 0.1667, 0.4375], ["Ga", 0.8333, 0.5, 0.4375], ["Ga", 0.0, 0.8333, 0.4375], ["Ga", 1.0, 0.3333, 0.4375], ["N", 0.0, 0.5, 0.4237], ["N", 0.1667, 0.8333, 0.4237], ["N", 0.0, 0.0, 0.4237], ["N", 0.1667, 0.3333, 0.4237], ["N", 0.3333, 0.6667, 0.4237], ["N", 0.3333, 0.1667, 0.4237], ["N", 0.5, 0.5, 0.4237], ["N", 0.6667, 0.8333, 0.4237], ["N", 0.5, 0.0, 0.4237], ["N", 0.6667, 0.3333, 0.4237], ["N", 0.8333, 0.6667, 0.4237], ["N", 0.8333, 0.1667, 0.4237], ["Ga", 0.0, 0.5, 0.3814], ["Ga", 0.1667, 0.8333, 0.3814], ["Ga", 0.0, 0.0, 0.3814], ["Ga", 0.1667, 0.3333, 0.3814], ["Ga", 0.3333, 0.6667, 0.3814], ["Ga", 0.3333, 0.1667, 0.3814], ["Ga", 0.5, 0.5, 0.3814], ["Ga", 0.6667, 0.8333, 0.3814], ["Ga", 0.5, 0.0, 0.3814], ["Ga", 0.6667, 0.3333, 0.3814], ["Ga", 0.8333, 0.6667, 0.3814], ["Ga", 0.8333, 0.1667, 0.3814], ["N", 0.1667, 0.6667, 0.3676], ["N", 0.3333, 1.0, 0.3676], ["N", 0.1667, 0.1667, 0.3676], ["N", 0.3333, 0.5, 0.3676], ["N", 0.5, 0.8333, 0.3676], ["N", 0.5, 0.3333, 0.3676], ["N", 0.6667, 0.6667, 0.3676], ["N", 0.8333, 1.0, 0.3676], ["N", 0.6667, 0.1667, 0.3676], ["N", 0.8333, 0.5, 0.3676], ["N", 0.0, 0.8333, 0.3676], ["N", 1.0, 0.3333, 0.3676], ["H", 0.3333, 1.0, 0.3456], ["H", 0.1667, 0.1667, 0.3456], ["H", 0.3333, 0.5, 0.3456], ["H", 0.5, 0.8333, 0.3456], ["H", 0.6667, 0.6667, 0.3456], ["H", 0.6667, 0.1667, 0.3456], ["H", 0.8333, 0.5, 0.3456], ["H", 0.0, 0.8333, 0.3456], ["H", 1.0, 0.3333, 0.3456], ["Ga", 0.9965, 0.4969, 0.0002], ["Ga", 0.1611, 0.8301, 0.0022], ["Ga", 0.9954, 0.0015, 0.9997], ["Ga", 0.1611, 0.3378, 0.9985], ["Ga", 0.3365, 0.6699, 0.9992], ["Ga", 0.3302, 0.1723, 0.0029], ["Ga", 0.499, 0.4992, 0.9971], ["Ga", 0.6668, 0.8339, 0.0004], ["Ga", 0.503, 0.0015, 0.0017], ["Ga", 0.6687, 0.3373, 0.9988], ["Ga", 0.8349, 0.6651, 0.002], ["Ga", 0.8319, 0.1661, 0.0004], ["N", 0.166, 0.6651, 0.0132], ["N", 0.3323, 0.0024, 0.0138], ["N", 0.1629, 0.1707, 0.0136], ["N", 0.3319, 0.5, 0.0124], ["N", 0.5009, 0.8354, 0.0146], ["N", 0.501, 0.3342, 0.0134], ["N", 0.6657, 0.6651, 0.013], ["N", 0.8317, 1.0, 0.0147], ["N", 0.6665, 0.1701, 0.0135], ["N", 0.8326, 0.4975, 0.0155], ["N", 0.9993, 0.8379, 0.0143], ["N", 0.998, 0.3329, 0.0146], ["Ga", 0.1666, 0.6655, 0.0558], ["Ga", 0.3337, 0.0006, 0.0563], ["Ga", 0.1652, 0.1675, 0.0559], ["Ga", 0.3331, 0.4995, 0.055], ["Ga", 0.5003, 0.8334, 0.0563], ["Ga", 0.5015, 0.3346, 0.0557], ["Ga", 0.666, 0.6661, 0.0555], ["Ga", 0.8331, 0.0, 0.0562], ["Ga", 0.6674, 0.1681, 0.0558], ["Ga", 0.8332, 0.499, 0.0565], ["Ga", 0.9995, 0.8344, 0.0564], ["Ga", 0.0001, 0.3332, 0.0561], ["N", 0.0, 0.5, 0.0699], ["N", 0.1667, 0.8333, 0.0699], ["N", 0.0, 0.0, 0.0699], ["N", 0.1667, 0.3333, 0.0699], ["N", 0.3333, 0.6667, 0.0699], ["N", 0.3333, 0.1667, 0.0699], ["N", 0.5, 0.5, 0.0699], ["N", 0.6667, 0.8333, 0.0699], ["N", 0.5, 0.0, 0.0699], ["N", 0.6667, 0.3333, 0.0699], ["N", 0.8333, 0.6667, 0.0699], ["N", 0.8333, 0.1667, 0.0699], ["Ga", 0.0, 0.5, 0.1121], ["Ga", 0.1667, 0.8333, 0.1121], ["Ga", 0.0, 0.0, 0.1121], ["Ga", 0.1667, 0.3333, 0.1121], ["Ga", 0.3333, 0.6667, 0.1121], ["Ga", 0.3333, 0.1667, 0.1121], ["Ga", 0.5, 0.5, 0.1121], ["Ga", 0.6667, 0.8333, 0.1121], ["Ga", 0.5, 0.0, 0.1121], ["Ga", 0.6667, 0.3333, 0.1121], ["Ga", 0.8333, 0.6667, 0.1121], ["Ga", 0.8333, 0.1667, 0.1121], ["N", 0.1667, 0.6667, 0.126], ["N", 0.3333, 1.0, 0.126], ["N", 0.1667, 0.1667, 0.126], ["N", 0.3333, 0.5, 0.126], ["N", 0.5, 0.8333, 0.126], ["N", 0.5, 0.3333, 0.126], ["N", 0.6667, 0.6667, 0.126], ["N", 0.8333, 1.0, 0.126], ["N", 0.6667, 0.1667, 0.126], ["N", 0.8333, 0.5, 0.126], ["N", 0.0, 0.8333, 0.126], ["N", 1.0, 0.3333, 0.126], ["Ga", 0.1667, 0.6667, 0.1682], ["Ga", 0.3333, 1.0, 0.1682], ["Ga", 0.1667, 0.1667, 0.1682], ["Ga", 0.3333, 0.5, 0.1682], ["Ga", 0.5, 0.8333, 0.1682], ["Ga", 0.5, 0.3333, 0.1682], ["Ga", 0.6667, 0.6667, 0.1682], ["Ga", 0.8333, 1.0, 0.1682], ["Ga", 0.6667, 0.1667, 0.1682], ["Ga", 0.8333, 0.5, 0.1682], ["Ga", 0.0, 0.8333, 0.1682], ["Ga", 1.0, 0.3333, 0.1682], ["N", 0.0, 0.5, 0.182], ["N", 0.1667, 0.8333, 0.182], ["N", 0.0, 0.0, 0.182], ["N", 0.1667, 0.3333, 0.182], ["N", 0.3333, 0.6667, 0.182], ["N", 0.3333, 0.1667, 0.182], ["N", 0.5, 0.5, 0.182], ["N", 0.6667, 0.8333, 0.182], ["N", 0.5, 0.0, 0.182], ["N", 0.6667, 0.3333, 0.182], ["N", 0.8333, 0.6667, 0.182], ["N", 0.8333, 0.1667, 0.182], ["Ga", 0.0, 0.5, 0.2243], ["Ga", 0.1667, 0.8333, 0.2243], ["Ga", 0.0, 0.0, 0.2243], ["Ga", 0.1667, 0.3333, 0.2243], ["Ga", 0.3333, 0.6667, 0.2243], ["Ga", 0.3333, 0.1667, 0.2243], ["Ga", 0.5, 0.5, 0.2243], ["Ga", 0.6667, 0.8333, 0.2243], ["Ga", 0.5, 0.0, 0.2243], ["Ga", 0.6667, 0.3333, 0.2243], ["Ga", 0.8333, 0.6667, 0.2243], ["Ga", 0.8333, 0.1667, 0.2243], ["N", 0.1667, 0.6667, 0.2381], ["N", 0.3333, 1.0, 0.2381], ["N", 0.1667, 0.1667, 0.2381], ["N", 0.3333, 0.5, 0.2381], ["N", 0.5, 0.8333, 0.2381], ["N", 0.5, 0.3333, 0.2381], ["N", 0.6667, 0.6667, 0.2381], ["N", 0.8333, 1.0, 0.2381], ["N", 0.6667, 0.1667, 0.2381], ["N", 0.8333, 0.5, 0.2381], ["N", 0.0, 0.8333, 0.2381], ["N", 1.0, 0.3333, 0.2381], ["H", 0.3333, 1.0, 0.2601], ["H", 0.1667, 0.1667, 0.2601], ["H", 0.3333, 0.5, 0.2601], ["H", 0.5, 0.8333, 0.2601], ["H", 0.6667, 0.6667, 0.2601], ["H", 0.6667, 0.1667, 0.2601], ["H", 0.8333, 0.5, 0.2601], ["H", 0.0, 0.8333, 0.2601], ["H", 1.0, 0.3333, 0.2601], ["O", 0.8378, 0.3455, 0.692], ["Ta", 0.8392, 0.9764, 0.6686], ["O", 0.3455, 0.0332, 0.8501], ["O", 0.9842, 0.5124, 0.8506], ["O", 0.306, 0.4018, 0.7893], ["O", 0.7948, 0.0912, 0.8055], ["O", 0.8418, 0.2354, 0.8609], ["O", 0.6193, 0.2844, 0.6484], ["O", 0.1312, 0.4686, 0.6812], ["O", 0.1805, 0.7229, 0.7087], ["O", 0.0537, 0.3326, 0.8215], ["O", 0.6799, 0.9226, 0.852], ["O", 0.3292, 0.4822, 0.8471], ["Al", 0.0008, 0.0411, 0.8921], ["O", 0.4035, 0.0049, 0.7454], ["Ta", 0.2625, 0.3465, 0.8756], ["O", 0.3336, 0.1378, 0.7927], ["O", 0.8838, 0.1817, 0.6491], ["Al", 0.1253, 0.834, 0.8975], ["O", 0.8466, 0.3699, 0.7905], ["O", 0.1605, 0.1689, 0.9087], ["Ta", 0.5054, 0.7865, 0.931], ["O", 0.914, 0.1405, 0.9131], ["O", 0.293, 0.9654, 0.9093], ["Al", 0.7281, 0.183, 0.7834], ["Al", 0.7777, 0.0096, 0.728], ["Al", 0.9551, 0.346, 0.6683], ["O", 0.8248, 0.8125, 0.6827], ["O", 0.7644, 0.596, 0.6405], ["O", 0.9925, 0.0251, 0.9596], ["O", 0.2032, 0.124, 0.6946], ["Al", 0.5359, 0.5057, 0.9238], ["Al", 0.1883, 0.0303, 0.8468], ["O", 0.5745, 0.0616, 0.8775], ["Al", 0.8339, 0.7201, 0.8988], ["O", 0.1266, 0.3136, 0.9579], ["O", 0.9011, 0.3912, 0.9125], ["Ta", 0.7422, 0.0534, 0.8806], ["O", 0.6794, 0.9692, 0.6943], ["Al", 0.1959, 0.163, 0.6598], ["O", 0.724, 0.5975, 0.7837], ["Al", 0.5791, 0.1442, 0.7329], ["O", 0.4398, 0.328, 0.7423], ["Al", 0.2374, 0.4677, 0.8152], ["O", 0.4289, 0.7149, 0.6836], ["O", 0.4349, 0.8378, 0.8358], ["Ta", 0.3939, 0.9094, 0.8664], ["Al", 0.1484, 0.1741, 0.9454], ["O", 0.2921, 0.1514, 0.9609], ["Al", 0.4498, 0.0862, 0.7815], ["O", 0.1208, 0.3859, 0.8879], ["Al", 0.8347, 0.5245, 0.7783], ["O", 0.4741, 0.5557, 0.6421], ["O", 0.1827, 0.8514, 0.9622], ["Al", 0.6936, 0.3556, 0.6831], ["O", 0.5448, 0.6634, 0.9137], ["O", 0.9531, 0.6512, 0.6855], ["O", 0.9595, 0.6173, 0.8053], ["O", 0.7935, 0.8849, 0.7489], ["Al", 0.5116, 0.8933, 0.6758], ["O", 0.3788, 0.4384, 0.6967], ["O", 0.4875, 0.009, 0.961], ["O", 0.3928, 0.9547, 0.6889], ["Ta", 0.6703, 0.7199, 0.7686], ["Al", 0.9205, 0.1722, 0.8327], ["O", 0.5582, 0.0411, 0.7993], ["Al", 0.0148, 0.7022, 0.7215], ["O", 0.8529, 0.6903, 0.8616], ["O", 0.6972, 0.3671, 0.959], ["O", 0.3325, 0.1365, 0.6454], ["O", 0.212, 0.3224, 0.6456], ["O", 0.0816, 0.9441, 0.8788], ["Al", 0.0816, 0.0447, 0.721], ["O", 0.0839, 0.8871, 0.8241], ["O", 0.5926, 0.7858, 0.7948], ["Ta", 0.8472, 0.5097, 0.9387], ["O", 0.49, 0.4716, 0.9593], ["Al", 0.8217, 0.9973, 0.9407], ["O", 0.885, 0.6491, 0.9654], ["O", 0.7171, 0.11, 0.7451], ["O", 0.6652, 0.9647, 0.9179], ["O", 0.9031, 0.5861, 0.7449], ["Ta", 0.0055, 0.7104, 0.8411], ["Al", 0.2781, 0.9085, 0.7182], ["Ta", 0.1233, 0.6487, 0.6679], ["O", 0.3742, 0.6987, 0.9608], ["O", 0.8355, 0.1573, 0.9612], ["O", 0.2139, 0.1982, 0.8496], ["Al", 0.9722, 0.3951, 0.8774], ["O", 0.9346, 0.0649, 0.7071], ["Al", 0.7944, 0.6451, 0.6754], ["O", 0.1059, 0.8915, 0.7259], ["Ta", 0.3291, 0.0066, 0.9475], ["O", 0.5554, 0.2055, 0.6996], ["O", 0.1279, 0.1421, 0.7528], ["Ta", 0.3368, 0.5294, 0.669], ["Ta", 0.3003, 0.2567, 0.7696], ["O", 0.6656, 0.496, 0.6958], ["O", 0.1815, 0.578, 0.8032], ["O", 0.0171, 0.0305, 0.6462], ["Al", 0.5187, 0.469, 0.7183], ["O", 0.9804, 0.4611, 0.9608], ["O", 0.3962, 0.804, 0.9023], ["Al", 0.0067, 0.4722, 0.8127], ["O", 0.678, 0.8543, 0.9612], ["O", 0.1716, 0.7684, 0.8673], ["Al", 0.4678, 0.1155, 0.665], ["O", 0.8577, 0.8857, 0.9098], ["O", 0.5173, 0.0005, 0.6453], ["Al", 0.6057, 0.9242, 0.8171], ["O", 0.5562, 0.6175, 0.7386], ["O", 0.9356, 0.0723, 0.8602], ["O", 0.4165, 0.3911, 0.8989], ["O", 0.6909, 0.8837, 0.6428], ["O", 0.977, 0.6979, 0.9128], ["O", 0.6031, 0.2341, 0.7657], ["O", 0.714, 0.5533, 0.9155], ["Al", 0.9623, 0.3019, 0.9395], ["O", 0.9785, 0.4895, 0.644], ["O", 0.1543, 0.7964, 0.6444], ["O", 0.2623, 0.633, 0.6411]]}, "definitions": "The barrier for holes is the channel's valence edge less the insulator's, and that for electrons is the insulator's conduction edge less the channel's. By our own rule, the glass's valence edge passes over one filled level for every 20 anions, which in oxides usually puts it 0.2 to 0.7 eV under the highest, and with nitrogen can put it further. Its conduction edge passes over up to as many empty levels that are spread over fewer than ten atoms.", "run_times": ["r²SCAN and HSE06 on the channel's crystal (4 atoms): 11 s on 16 vCPUs (Intel Xeon).", "melt, quench and vibrations of the glass with PET-MAD, 6 runs (112 atoms): 2,034 to 2,178 s each on 4 vCPUs (AMD EPYC).", "r²SCAN relaxation of the glass in the DFT code, 6 runs (112 atoms): 104 to 454 s each on 16 vCPUs (AMD EPYC, Intel Xeon).", "levels of the glass in the DFT code, once with HSE06 and twice with dielectric-dependent PBE0, 6 runs (112 atoms): 170 to 621 s each on 16 vCPUs (AMD EPYC, Intel Xeon).", "melt and quench of the insulator on the channel with PET-MAD, 10 runs (289 atoms): 720 to 1,688 s each on 16 vCPUs (AMD EPYC, Intel Xeon).", "r²SCAN relaxation of the stack in the DFT code, 10 runs (379 atoms): 298 to 665 s each on 16 vCPUs (AMD EPYC, Intel Xeon)."]}